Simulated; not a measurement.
{"subject": "A step of wet etching: the Si–Ge bond of Si(GeH₃)₃–GeH₃, attacked in water by HO₂⁻, as an oxidant, with 3 further water molecules", "context": "The cluster is a free molecule that stands for one site of SiGe, with no lattice to hold it. The etchant is met in the SC-1 clean. Clusters and etchants are crossed systematically, so this needn't be a workable etch, and one step's rate isn't a film's etch rate.", "cluster_smiles": "[GeH3][Si:1]([GeH3])([GeH3])[GeH3:2]", "etchant_smiles": "[O-:3][OH:4]", "numbered_atoms": "1 is the centre, 2 leaves it, and 3 or an atom like it attacks, and parts from 4. Protons on N, O, S and halogens are free to move, so the names are of the starting forms.", "total_charge": -1, "method": {"search": "A learned potential (OrbMol-v2), with a correction for the solvent that we fitted to DFT, searched at random for the complexes, intermediates and saddles, with protons passing directly or by way of the other molecules. It kept only paths on which the named etchant breaks the named bond, though a water may bind the centre too, and which leave the cluster's other bonds whole. So an attack by another of the molecules, on another bond or on a capping group may be faster. Most of that search ran on a quicker network that we taught to copy the potential, which then refined the lowest. All structures are closed shells, so no path by way of radicals, or of the solid's own electrons and holes, was searched.", "structures_and_vibrations": "B3LYP-D4 in PySCF, in a C-PCM continuum of water with SMD's radii (but at least 2 Å for metals), then converged the lowest candidates, followed each saddle downhill to both its ends by relaxations in short steps, and gave the vibrations, by differences of its forces. Its basis is def2-SVP on H to F, and def2-TZVP on heavier atoms without the main groups' f functions, with diffuse functions on N, chalcogens and halogens. Every structure, vibration and energy here is from DFT or beyond. ", "energies": "Final energies are single points by PySCF, in the def2-TZVPD basis with density fitting, in SMD's continuum of water at 25 °C, with SMD18's radii for Br and I and at least 2 Å for each metal. Elements past Kr have def2's scalar-relativistic core potentials, and there is no other relativity, no spin–orbit coupling and no counterpoise correction. The second continuum is C-PCM, with 1.2 times the van der Waals radii (1.32 Å for H, and at least 2.4 Å for metals) and no surface tensions. The values in a vacuum are on the same structures. There most ions with two or more negative charges don't bind their last electrons, which only the basis holds in. CCSD(T) is a composite estimate of its basis limit in a vacuum, with ωB97M-V's solvation energy added: Hartree–Fock in quadruple zeta, MP2's correlation extrapolated from triple and quadruple zeta (both by PySCF), and Psi4's DLPNO-CCSD(T) less its local MP2 in triple zeta, with its normal cut-offs, but for a tight one on pairs and looser ones on triples. The bases are jun-cc-pV(n+d)Z for H, B to F and Al to Cl, cc-pwCVnZ for the d block, and aug-cc-pwCVnZ less its highest diffuse shell for the heavier p block, with core potentials from Cu on. The d block's outer cores and the heavier p block's d shells are correlated, and other cores are frozen. On 14 small reactions of ours, the local approximation was 0.014 eV (0.6% of their mean size) from canonical CCSD(T) on average, and at most 0.04 eV (3%), and bound every complex a little too weakly.", "charges_and_bond_orders": "Charges, Wiberg's bond orders (both in intrinsic atomic orbitals) and frontier levels are ωB97M-V's in SMD. Atoms are numbered by their lines in that point's own structure, and angles are in degrees.", "free_energies": "A free energy adds to each method's energy the zero-point and thermal terms of a rigid rotor and harmonic oscillator, with Grimme's free-rotor entropy for soft modes, at 1 mol/L. Each state is the lowest arrangement that was found for it, with no symmetry number or entropy of conformers, so values are for one bond. Changes of conformer and of hydrogen bonds, the moves of protons away from an intermediate's centre or within the reactants' and products' complexes, and a metal's uptake of water are all taken to be fast.", "barriers_and_rates": "The barrier is the largest rise in free energy along the path, from the separate reactants, their complex, or any intermediate that is reached before that rise's top. B3LYP-D4, with estimated thermal terms, judges which minima off the path are so reached. But where such a minimum seemed deep enough to raise the barrier, and its way in lay within about 30 kJ/mol of that top, ωB97M-V at 25 °C settles it for all methods. Every method's barrier is along the path that is lowest by ωB97M-V, which needn't be its own lowest. Rates are Eyring's, with no tunnelling or recrossing. The continuum is that of pure water at 25 °C at every temperature, which is a rough stand-in for a hot or concentrated bath, and its own entropy is counted in the energy. Bringing molecules together costs a gas's entropy here, so a barrier from the separate reactants probably grows too fast with temperature, by roughly 15 kJ/mol in 100 K, and these rates give no reliable activation energy."}, "known_errors": "These calculations missed their check against measurements, in every method. On 31 measured rates of molecules in water, ωB97M-V's barriers are 13 kJ/mol (17%) off on average, which is over a hundredfold in rate. It orders 49 of 53 clearly different pairs of molecules' rates rightly, but its differences are about as far off as the measured ones are large. Against 19 etch rates of Si, Ge and their compounds, each taken as one site's barrier, it's 27 kJ/mol (30%) off, and orders only 16 of 21 clear pairs rightly, so it doesn't predict selectivities. Its 22 activation energies are 30 kJ/mol (51%) too low on average. No molecule tested an oxidation, fluoride's attack on Si, or any bond of Si or Ge but Si–O, and nothing tested HfO₂, ZrO₂, a low-k film or any III–V compound but AlN. For bonds of Ge, ωB97M-V rightly makes SiGe slower than Si in TMAH, but with a barrier 40 kJ/mol (46%) too high. That of Ge in H₂O₂ is 57 (83%) too high, which wrongly makes it slower than Si there, though it really etches far faster. In our oxidations by peroxides, ωB97M-V is on average 14 kJ/mol (about 12% of the barrier) above CCSD(T) at 100 highest saddles whose O–O is over 1.7 Å, by up to 49, but on average level with it at 292 shorter ones. So a barrier with a long O–O is probably too high, and its choice between two mechanisms with unlike O–O lengths is unreliable. The products' complex is the lowest oxidised form that was found, which may lie further steps beyond the last saddle. In our own tests, three new searches in place of the one, with an earlier and less thorough way of following them up, moved 102 barriers by 4 kJ/mol (6%) on average, 13 of them by over 10, and by at most 26. Converging and vibrating the structures again in a triple-zeta basis on every atom moved 21 smaller cases' barriers by 1.2 kJ/mol (1.4%) on average, and by at most 4. The forces leave out the grid's response. Adding it, on a finer grid, moved 34 structures' free energies by 0.3 kJ/mol on average (0.4% of a typical barrier), and by at most 3.", "separate_reactants": {"about": "The zero of every level is the cluster alone at 1 mol/L, and the etchant together with its waters at 1 mol/L, each in the continuum. The etchant's waters are arranged as in a further search, for forms with fewer hydrogen bonds, whose softer vibrations lower the free energy. ", "cluster": {"centre": "Si2", "centre's_charge": -0.01, "centre's_neighbours": [{"atoms": "Si2–Ge5", "group": "GeH₃, which leaves", "length_ang": 2.39, "bond_order": 0.99, "charge": 0.26}, {"atoms": "Si2–Ge1", "group": "GeH₃", "length_ang": 2.391, "bond_order": 0.99, "charge": 0.26, "angle_from_the_leaving_atom": 110}, {"atoms": "Si2–Ge3", "group": "GeH₃", "length_ang": 2.39, "bond_order": 0.99, "charge": 0.26, "angle_from_the_leaving_atom": 110}, {"atoms": "Si2–Ge4", "group": "GeH₃", "length_ang": 2.39, "bond_order": 0.99, "charge": 0.26, "angle_from_the_leaving_atom": 109}], "highest_filled_eV": -9.429, "lowest_empty_eV": 1.187}, "etchant_with_its_waters": {"molecules": "HO₂⁻ + 3 H₂O", "highest_filled_eV": -8.871, "imaginary_modes_counted_as_real_per_cm": ["54i"]}}, "mechanism": "oxidation in several steps", "lowest_path_found": [{"point": "the reactants' complex", "molecules": "Ge₄SiH₁₂ + HO₂⁻ + 3 H₂O", "free_energy_at_25_C_kJ_per_mol": {"ωB97M-V": 30.0, "PBE0-D3(BJ)": 31.0, "r²SCAN-D4": 30.5, "LC-ωPBE-D3(BJ)": 31.8, "ωB97M-V in C-PCM": 42.9}, "energy_without_thermal_terms_by_ωB97M-V_kJ_per_mol": -29.4, "centre": "Si2", "centre's_charge": -0.02, "centre's_neighbours": [{"atoms": "Si2–Ge5", "group": "GeH₃, which leaves", "length_ang": 2.392, "bond_order": 0.99, "charge": 0.26}, {"atoms": "Si2–Ge1", "group": "GeH₃", "length_ang": 2.39, "bond_order": 0.99, "charge": 0.26, "angle_from_the_leaving_atom": 108}, {"atoms": "Si2–Ge3", "group": "GeH₃", "length_ang": 2.39, "bond_order": 0.99, "charge": 0.26, "angle_from_the_leaving_atom": 108}, {"atoms": "Si2–Ge4", "group": "GeH₃", "length_ang": 2.391, "bond_order": 0.99, "charge": 0.25, "angle_from_the_leaving_atom": 108}]}, {"point": "saddle 1", "what": "Between the two ends of its descents, Si2–O6 forms.", "unstable_mode_per_cm": "85i", "that_mode_mostly_changes": ["Si2–O6"], "free_energy_at_25_C_kJ_per_mol": {"ωB97M-V": 53.6, "PBE0-D3(BJ)": 60.6, "r²SCAN-D4": 53.7, "LC-ωPBE-D3(BJ)": 65.1, "ωB97M-V in C-PCM": 44.2}, "energy_without_thermal_terms_by_ωB97M-V_kJ_per_mol": -21.4, "centre": "Si2", "centre's_charge": 0.16, "centre's_neighbours": [{"atoms": "Si2–Ge5", "group": "GeH₃, which leaves", "length_ang": 2.392, "bond_order": 0.97, "charge": 0.25}, {"atoms": "Si2–Ge1", "group": "GeH₃", "length_ang": 2.396, "bond_order": 0.96, "charge": 0.23, "angle_from_the_leaving_atom": 118}, {"atoms": "Si2–Ge3", "group": "GeH₃", "length_ang": 2.388, "bond_order": 0.97, "charge": 0.24, "angle_from_the_leaving_atom": 119}, {"atoms": "Si2–Ge4", "group": "GeH₃", "length_ang": 2.46, "bond_order": 0.86, "charge": 0.1, "angle_from_the_leaving_atom": 98}, {"atoms": "Si2–O6", "group": "O(O)", "length_ang": 2.317, "bond_order": 0.16, "charge": -0.54, "hydrogen_bonds_accepted": 2, "angle_from_the_leaving_atom": 84}]}, {"point": "intermediate 1", "what": "an adduct", "molecules": "Ge₄SiH₁₃O₂⁻ + 3 H₂O", "free_energy_at_25_C_kJ_per_mol": {"ωB97M-V": 36.3, "PBE0-D3(BJ)": 45.3, "r²SCAN-D4": 35.4, "LC-ωPBE-D3(BJ)": 54.3, "ωB97M-V in C-PCM": 23.2}, "energy_without_thermal_terms_by_ωB97M-V_kJ_per_mol": -34.9, "centre": "Si2", "centre's_charge": 0.35, "centre's_neighbours": [{"atoms": "Si2–Ge5", "group": "GeH₃, which leaves", "length_ang": 2.407, "bond_order": 0.92, "charge": 0.19}, {"atoms": "Si2–Ge1", "group": "GeH₃", "length_ang": 2.399, "bond_order": 0.94, "charge": 0.2, "angle_from_the_leaving_atom": 122}, {"atoms": "Si2–Ge3", "group": "GeH₃", "length_ang": 2.396, "bond_order": 0.95, "charge": 0.2, "angle_from_the_leaving_atom": 119}, {"atoms": "Si2–Ge4", "group": "GeH₃", "length_ang": 2.601, "bond_order": 0.68, "charge": -0.04, "angle_from_the_leaving_atom": 89}, {"atoms": "Si2–O6", "group": "O(O)", "length_ang": 1.901, "bond_order": 0.37, "charge": -0.53, "hydrogen_bonds_accepted": 2, "angle_from_the_leaving_atom": 86}]}, {"point": "saddle 2", "what": "Between the two ends of its descents, Ge5–O6 forms, Si2–Ge5 breaks and O6–O7 breaks.", "unstable_mode_per_cm": "517i", "that_mode_mostly_changes": ["O6–O7", "Ge5–O6"], "free_energy_at_25_C_kJ_per_mol": {"ωB97M-V": 84.4, "PBE0-D3(BJ)": 77.4, "r²SCAN-D4": 39.4, "LC-ωPBE-D3(BJ)": 118.5, "ωB97M-V in C-PCM": 78.2}, "energy_without_thermal_terms_by_ωB97M-V_kJ_per_mol": 21.5, "centre": "Si2", "centre's_charge": 0.41, "centre's_neighbours": [{"atoms": "Si2–Ge5", "group": "GeH₃, which leaves", "length_ang": 2.524, "bond_order": 0.68, "charge": 0.21}, {"atoms": "Si2–Ge1", "group": "GeH₃", "length_ang": 2.401, "bond_order": 0.94, "charge": 0.19, "angle_from_the_leaving_atom": 121}, {"atoms": "Si2–Ge3", "group": "GeH₃", "length_ang": 2.511, "bond_order": 0.77, "charge": 0.07, "angle_from_the_leaving_atom": 87}, {"atoms": "Si2–Ge4", "group": "GeH₃", "length_ang": 2.404, "bond_order": 0.93, "charge": 0.18, "angle_from_the_leaving_atom": 125}, {"atoms": "Si2–O6", "group": "O(O)", "length_ang": 1.789, "bond_order": 0.49, "charge": -0.57, "hydrogen_bonds_accepted": 2, "angle_from_the_leaving_atom": 70}], "other_changing_bonds": [{"atoms": "Ge5–O6", "length_ang": 2.557, "bond_order": 0.19}, {"atoms": "O6–O7", "length_ang": 1.699, "bond_order": 0.73}]}, {"point": "the products' complex", "molecules": "Ge₃SiH₉O⁻ + GeH₄O + 3 H₂O", "free_energy_at_25_C_kJ_per_mol": {"ωB97M-V": -385.1, "PBE0-D3(BJ)": -367.4, "r²SCAN-D4": -380.6, "LC-ωPBE-D3(BJ)": -376.0, "ωB97M-V in C-PCM": -385.7}, "energy_without_thermal_terms_by_ωB97M-V_kJ_per_mol": -459.1, "centre": "Si2", "centre's_charge": 0.68, "centre's_neighbours": [{"atoms": "Si2–Ge5", "group": "GeH₃(O), which leaves", "length_ang": 4.375, "bond_order": 0, "charge": 0.81}, {"atoms": "Si2–Ge1", "group": "GeH₃", "length_ang": 2.407, "bond_order": 0.92, "charge": 0.15}, {"atoms": "Si2–Ge3", "group": "GeH₃", "length_ang": 2.408, "bond_order": 0.91, "charge": 0.14}, {"atoms": "Si2–Ge4", "group": "GeH₃", "length_ang": 2.405, "bond_order": 0.92, "charge": 0.17}, {"atoms": "Si2–O6", "group": "O", "length_ang": 1.617, "bond_order": 0.91, "charge": -1.02, "hydrogen_bonds_accepted": 3}]}], "barrier": {"at_25_C_kJ_per_mol": {"ωB97M-V": 84.4, "PBE0-D3(BJ)": 77.4, "r²SCAN-D4": 53.7, "LC-ωPBE-D3(BJ)": 118.5, "ωB97M-V in C-PCM": 78.2}, "range_over_the_methods_kJ_per_mol": 64.8, "that_range_as_percent_of_ωB97M-V's_barrier": 77, "by_ωB97M-V_it_runs": "from the separate reactants to saddle 2", "its_parts_by_ωB97M-V_kJ_per_mol": {"energy_in_a_vacuum": -61.4, "the_continuum": 82.9, "zero_point_energy": 3.8, "thermal_enthalpy": 0.2, "minus_T_times_entropy": 59.0}, "the_same_rise_by_the_structures'_B3LYP-D4_kJ_per_mol": 82.3}, "rates": [{"celsius": 25, "barrier_by_ωB97M-V_kJ_per_mol": 84.4, "log10_of_the_rate_per_second_with_1_mol_per_L_of_etchant": {"ωB97M-V": -2.0, "PBE0-D3(BJ)": -0.8, "r²SCAN-D4": 3.4, "LC-ωPBE-D3(BJ)": -8.0, "ωB97M-V in C-PCM": -0.9}, "log10_of_the_dilute_rate_constant_from_the_separate_reactants_by_ωB97M-V_L_per_mol_s": -2.0}, {"celsius": 80, "barrier_by_ωB97M-V_kJ_per_mol": 94.8, "log10_of_the_rate_per_second_with_1_mol_per_L_of_etchant": {"ωB97M-V": -1.2, "PBE0-D3(BJ)": -0.1, "r²SCAN-D4": 3.2, "LC-ωPBE-D3(BJ)": -6.2, "ωB97M-V in C-PCM": -0.2}}], "net_reaction": {"about": "That bond's reaction with the neutral reagent, between separate molecules in the continuum with no explicit water, each at 1 mol/L but for water, which is pure. The path's own products may differ from these, as by taking up water. Against eight measured equilibria, ωB97M-V's net reactions are 28 kJ/mol (109%) too favourable for the four in which HF replaces a borate's OH, and 6 (47%) off on average for the rest.", "smiles": "OO + [GeH3][Si]([GeH3])([GeH3])[GeH3] >> O + [GeH3][O][Si]([GeH3])([GeH3])[GeH3]", "free_energy_at_25_C_kJ_per_mol": {"ωB97M-V": -399.2, "PBE0-D3(BJ)": -377.5, "r²SCAN-D4": -389.2, "LC-ωPBE-D3(BJ)": -392.1, "CCSD(T)": -405.2, "ωB97M-V in C-PCM": -396.7}, "energy_without_thermal_terms_by_ωB97M-V_kJ_per_mol": -411.0}, "starts_in_the_search": 7944, "series": ["Si–GeH₃, with H or GeH₃ on the centre, in which what changes is the number of GeH₃ groups on the centre", "Si–GeH₃, with OH or GeH₃ on the centre, in which what changes is the number of GeH₃ groups on the centre", "Si–GeH₃, with F or GeH₃ on the centre, in which what changes is the number of GeH₃ groups on the centre", "Si–GeH₃, with GeH₃ or OSiH₃ on the centre, in which what changes is the number of OSiH₃ groups on the centre", "Si(GeH₃)₃–GeH₃ with each etchant"], "structures_ang": {"the separate cluster": ["Ge 1.841 -1.456 0.457", "Si -0.002 -0.003 0.002", "Ge -2.052 -1.191 0.312", "Ge 0.139 0.776 -2.253", "Ge 0.071 1.870 1.486", "H 1.792 -1.970 1.913", "H 1.818 -2.680 -0.484", "H 3.182 -0.719 0.255", "H -2.167 -1.719 1.758", "H -2.137 -2.396 -0.649", "H -3.263 -0.273 0.038", "H 0.094 -0.407 -3.244", "H -1.035 1.722 -2.582", "H 1.457 1.546 -2.484", "H 1.375 2.672 1.290", "H -1.120 2.818 1.228", "H 0.008 1.409 2.958"], "the reactants' complex": ["Ge -2.958 -0.695 1.519", "Si -1.265 0.899 0.963", "Ge 0.831 0.225 1.895", "Ge -1.200 1.185 -1.410", "Ge -1.856 2.997 1.948", "O 1.615 -1.221 -1.584", "O 1.401 -1.221 -3.031", "O 3.019 0.983 -1.260", "O 3.628 -2.892 -1.276", "O -0.179 -2.948 -0.712", "H -4.336 -0.225 1.004", "H -3.054 -0.884 3.048", "H -2.664 -2.073 0.887", "H 1.328 -1.122 1.342", "H 1.909 1.296 1.618", "H 0.686 0.095 3.428", "H -1.209 -0.168 -2.152", "H 0.046 1.977 -1.853", "H -2.453 1.969 -1.862", "H -0.802 4.076 1.621", "H -1.953 2.876 3.485", "H -3.222 3.487 1.419", "H 0.540 -0.776 -3.118", "H 2.464 0.147 -1.351", "H 2.792 1.330 -0.385", "H 4.429 -2.378 -1.453", "H 2.871 -2.239 -1.407", "H 0.487 -2.260 -1.024", "H -0.893 -2.440 -0.301"], "saddle 1": ["Ge -1.348 -0.371 1.633", "Si 0.801 -0.740 0.641", "Ge 0.913 -2.154 -1.280", "Ge 1.642 -2.364 2.286", "Ge 2.480 0.935 0.955", "O -0.099 0.768 -0.870", "O 0.864 1.328 -1.810", "O -2.119 0.022 -2.388", "O -3.460 2.335 -1.499", "O -1.209 2.975 0.073", "H -2.495 -0.191 0.617", "H -1.323 0.894 2.523", "H -1.730 -1.558 2.550", "H 2.087 -3.159 -1.191", "H -0.384 -2.986 -1.413", "H 1.089 -1.383 -2.612", "H 0.899 -3.734 2.271", "H 1.534 -1.881 3.763", "H 3.145 -2.734 2.107", "H 3.123 0.778 2.356", "H 3.635 0.805 -0.066", "H 1.933 2.375 0.866", "H 1.083 0.565 -2.375", "H -1.807 0.086 -3.302", "H -1.323 0.271 -1.821", "H -2.742 2.644 -0.901", "H -3.083 1.514 -1.887", "H -1.355 2.826 1.019", "H -0.753 2.137 -0.246"], "intermediate 1": ["Ge 1.664 1.372 1.081", "Si -0.172 -0.144 0.782", "Ge -2.398 0.602 1.263", "Ge 0.078 -0.824 3.280", "Ge 0.178 -2.449 0.184", "O -0.316 0.193 -1.083", "O -0.594 1.599 -1.366", "O 1.873 -0.456 -2.589", "O -2.531 -0.965 -2.198", "O 1.530 2.231 -3.021", "H 2.821 0.669 1.835", "H 2.279 1.966 -0.209", "H 1.252 2.571 1.971", "H -3.193 1.185 0.067", "H -2.397 1.686 2.371", "H -3.242 -0.572 1.819", "H 0.180 0.358 4.308", "H -1.068 -1.694 3.906", "H 1.352 -1.667 3.641", "H 0.042 -2.826 -1.311", "H -0.823 -3.337 0.963", "H 1.592 -2.898 0.630", "H 0.180 1.865 -1.926", "H 1.606 -1.054 -3.302", "H 1.056 -0.326 -2.043", "H -1.716 -0.570 -1.799", "H -3.256 -0.510 -1.744", "H 2.200 2.706 -2.505", "H 1.822 1.288 -3.003"], "saddle 2": ["Ge -1.350 -2.427 -0.376", "Si -0.838 -0.189 0.325", "Ge -3.247 0.443 0.645", "Ge -0.339 0.004 2.669", "Ge -0.700 1.687 -1.358", "O 0.836 -0.057 -0.290", "O 1.971 -1.198 0.255", "O 4.132 0.195 -0.785", "O 1.193 -1.138 -2.856", "O 2.410 2.100 0.587", "H -0.128 -3.269 -0.816", "H -2.064 -3.217 0.748", "H -2.330 -2.413 -1.577", "H -4.084 0.580 -0.660", "H -3.467 1.789 1.396", "H -4.014 -0.614 1.497", "H 1.116 -0.404 3.031", "H -0.517 1.459 3.165", "H -1.277 -0.874 3.531", "H 0.592 2.169 -2.056", "H -1.690 1.263 -2.471", "H -1.312 2.914 -0.634", "H 3.417 -0.408 -0.470", "H 2.015 -0.927 1.190", "H 3.824 1.055 -0.445", "H 1.085 -0.736 -1.966", "H 0.903 -2.054 -2.734", "H 2.054 2.892 0.157", "H 1.810 1.376 0.298"], "the products' complex": ["Ge -0.498 -0.439 2.826", "Si 0.904 -0.206 0.884", "Ge 0.711 -2.266 -0.348", "Ge 3.169 -0.126 1.685", "Ge -3.098 0.354 -0.792", "O 0.514 1.087 -0.005", "O -1.555 0.836 -1.615", "O 1.858 1.138 -2.365", "O -0.836 3.025 1.224", "O -0.246 -0.403 -3.612", "H -0.265 0.686 3.864", "H -0.238 -1.778 3.559", "H -2.004 -0.408 2.471", "H -0.719 -2.516 -0.883", "H 1.655 -2.306 -1.576", "H 1.076 -3.487 0.531", "H 3.436 1.125 2.558", "H 3.520 -1.359 2.552", "H 4.198 -0.084 0.528", "H -2.937 -1.062 -0.213", "H -3.394 1.377 0.320", "H -4.150 0.399 -1.911", "H -0.785 0.936 -0.972", "H 1.245 0.597 -2.902", "H 1.409 1.170 -1.479", "H -1.758 2.744 1.134", "H -0.314 2.305 0.765", "H -0.090 -1.320 -3.339", "H -0.810 -0.017 -2.890"]}, "run_times": ["search by a learned potential (OrbMol-v2) plus a model of solvation (29 atoms): 733 s on 32 vCPUs (AMD EPYC).", "convergence of saddles, with the descents to their ends, by B3LYP-D4 in C-PCM water, in PySCF, 4 runs (29 atoms): 1,119 to 3,164 s each on 16 vCPUs (AMD EPYC, Intel Xeon).", "relaxation of the lowest candidates by B3LYP-D4 in C-PCM water, in PySCF, 3 runs (29 atoms): 794 to 804 s each on 16 vCPUs (AMD EPYC, Intel Xeon).", "vibrations by B3LYP-D4 in C-PCM water, in PySCF, 5 runs (29 atoms): 1,025 to 1,558 s each on 32 vCPUs (AMD EPYC, Intel Xeon).", "search by a learned potential (OrbMol-v2) plus a model of solvation, 3 runs (12 to 18 atoms): 27 to 329 s each on 16 vCPUs (AMD EPYC, Intel Xeon).", "relaxation of the lowest candidates by B3LYP-D4 in C-PCM water, in PySCF, 2 runs (17 to 18 atoms): 55 to 540 s each on 8 vCPUs (AMD EPYC, Intel Xeon).", "vibrations by B3LYP-D4 in C-PCM water, in PySCF, 2 runs (17 to 18 atoms): 313 to 345 s each on 16 vCPUs (AMD EPYC, Intel Xeon).", "relaxation of the lowest candidates by B3LYP-D4 in C-PCM water, in PySCF, 3 runs (3 to 12 atoms): 17 to 139 s each on 4 vCPUs (AMD EPYC).", "vibrations by B3LYP-D4 in C-PCM water, in PySCF, 3 runs (3 to 12 atoms): 7 to 170 s each on 4 vCPUs (AMD EPYC).", "search by a learned potential (OrbMol-v2) plus a model of solvation, 2 runs (3 to 4 atoms): 10 to 60 s each on 4 vCPUs (AMD EPYC).", "def2-TZVPD single points in PySCF, in four functionals in SMD water, and in ωB97M-V also in C-PCM and a vacuum, 5 runs (29 atoms): 656 to 1,005 s each on 8 vCPUs (AMD EPYC).", "def2-TZVPD single points in PySCF, in four functionals in SMD water, and in ωB97M-V also in C-PCM and a vacuum, 5 runs (3 to 18 atoms): 18 to 467 s each on 4 vCPUs (AMD EPYC, Intel Xeon)."]}